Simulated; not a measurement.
{"formula": "Ca2VPt7P3", "space_group": "I-4m2", "property": "magnetic moments under pressure", "method": {"name": "r²SCAN, from cells of slightly less and more volume with the shape and atoms relaxed, at 0 K", "program": "dft", "known_error": "In our tests of r²SCAN on three strongly magnetic metals, the net moment's fall with pressure was within 12% of the measured one in two of them, but three times too small in YFe₂, and in 29 crystals whose d ln m/d ln V was 1 or more, another meta-GGA found no magnetic order in half, and typically differed by a factor of two in the rest."}, "notes": ["The values leave out spin–orbit coupling.", "The remaining notes are on the crystal's structure and ground state.", "r²SCAN can give a metal moments that are too large, or that the real one lacks, and can choose the wrong order."], "caution": "The crystal's structure or ground state is in some doubt; see the notes after the results.", "values": {"log_moment_slope_with_log_volume": 0.48, "hydrostatic_bulk_modulus_GPa": 165}, "structure": {"cell": {"a": 4.014, "c": 27.028}, "sites": [["Ca", "4e", 0, 0, 0.1665], ["V", "2a", 0, 0, 0], ["Pt", "2b", 0, 0, 0.5], ["Pt", "4e", 0, 0, 0.2933], ["Pt", "4f", 0, 0.5, 0.0714], ["Pt", "4f", 0, 0.5, 0.5729], ["P", "2c", 0, 0.5, 0.25], ["P", "4e", 0, 0, 0.3778]], "relaxed_in": "r²SCAN", "starting_structure": "a calculated one, made by putting other elements into a structure from the Materials Project or the Crystallography Open Database and relaxing it with the learned potential PET-OMat"}, "ground_state": {"method": "r²SCAN", "program": "dft", "energy_above_hull_meV_per_atom": 0, "magnetic_order": "antiferromagnetic", "kind_of_order_is_decided_in_this_method": false}, "notes_on_the_results": {"notes": ["With 2% less and more volume (steps of 0.02 in ln V), and the shape and atoms relaxed, in the same magnetic order, the pressure changes by +3.48 and −3.14 GPa, which is a bulk modulus of 165 GPa. Each 1% of volume changes a by 0.36% and c by 0.27%.", "The integral of the spin density's size, which is 0.19 μB per atom, changes by −0.96% when squeezed and by +0.97% when stretched, so d ln m/d ln V is 0.48.", "The remaining notes are on the crystal's structure and ground state.", "The magnetic order is undecided, since the lowest states are too close to rank with confidence."]}, "run_times": {"this_property": ["r²SCAN relaxation in a fixed cell, 5 runs (26 atoms, 196 k-points, spin-polarised): from 45 s (1 step) to 2.4 min (3 steps) on 16 vCPUs, summing to 8.9 min."]}}